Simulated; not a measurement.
{"formula": "CdNiCl4", "space_group": "C2/m", "property": "band gap", "method": {"name": "HSE06, without phonons or spin–orbit coupling", "program": "dft", "known_error": "In our tests on 44 magnetic insulators of 3d metals, HSE06 missed the measured gap, mostly an edge of absorption, by 0.7 eV on average, and was usually too wide."}, "notes": ["Whether the gap is direct is judged in the zone of the magnetic cell, which is twice as large as the crystal's primitive cell and folds its bands.", "Excitations within a partly filled d shell can absorb light far below this gap.", "The remaining notes are on the crystal's structure and ground state.", "r²SCAN+U+rVV10 can choose the wrong magnetic order, or give one to a crystal that really has none."], "structure": {"cell": {"a": 11.726, "b": 3.621, "c": 6.399, "beta": 100.92}, "sites": [["Cd", "2a", 0, 0, 0], ["Ni", "2d", 0, 0.5, 0.5], ["Cl", "4i", 0.1165, 0, 0.3925], ["Cl", "4i", 0.377, 0, 0.1503]], "relaxed_in": "r²SCAN+U+rVV10 (U = 2.4 eV on Ni)", "starting_structure": "a calculated one from the Alexandria database"}, "values": {"band_gap_eV": 4.4, "gap_type": "indirect", "least_direct_gap_eV": 4.51, "sizes_of_the_largest_moments_within_atomic_spheres_μB": {"Ni": 1.7}}, "ground_state": {"method": "r²SCAN+U+rVV10", "program": "dft", "energy_above_hull_meV_per_atom": 23, "band_gap_eV": 3.35, "magnetic_order": "antiferromagnetic"}, "run_times": {"this_property": ["HSE06 single point with band energies (12 atoms, 25 k-points, bands at 11 k-points, spin-polarised): 47 s on 16 vCPUs (Intel Xeon)."]}}